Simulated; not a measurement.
{"formula": "Pd3In", "space_group": "Pm-3m", "property": "surface energy and work function", "of": {"face": "(1 0 0)", "terminations": ["PdIn, with 2 Pd at 2.00 Å beneath it as cut", "2 Pd, with PdIn at 2.00 Å beneath it as cut"]}, "method": {"name": "r²SCAN on a slab", "program": "dft", "known_error": "In our r²SCAN tests, work functions were 0.2 eV too low on average and up to 0.7 (37 faces of 16 crystals), and five elements' mean surface energies within 21% of measurement; compounds' are untested."}, "notes": ["The surface stress is rough: in our test on one face of a metal, it went from 0.8 to 1.9 N/m with the mesh and the thickness.", "The cut breaks 25.0 Pd–In (2.83 Å) and 25.0 Pd–Pd (2.83 Å) bonds per nm², for the two new faces together.", "The slab's two sides differ, so its energy and stress are their means, and any pair of numbers is in the order of the terminations.", "The slab is bare and stoichiometric. A learned potential (PET-OMat) chose its cut and starting positions, from which r²SCAN relaxed it, with its middle held. A reconstruction may have been missed, and no other thickness was tried.", "The remaining notes are on the crystal's structure and ground state.", "A real form can lie above another if it is made at high pressure or temperature. DFT can also misrank two forms, as r²SCAN puts rutile above anatase, and hcp Co above bcc."], "caution": "The crystal's structure or ground state is in some doubt; see the notes after the results.", "values": {"mean_surface_energy_J_per_m2": 1.43, "work_function_eV": [4.49, 4.85], "mean_tensile_surface_stress_averaged_over_directions_N_per_m": 1.9, "outer_atoms_move_out_from_slab_middle_A": [{"Pd": -0.03, "In": -0.03}, {"Pd": -0.07}]}, "structure": {"cell": {"a": 3.999}, "sites": [["Pd", "3c", 0, 0.5, 0.5], ["In", "1a", 0, 0, 0]], "relaxed_in": "r²SCAN", "starting_structure": "a calculated one from the Materials Project", "slab": {"atoms": 16, "thickness_A": 16.0, "surface_cell": {"a": 4.0, "b": 4.0, "gamma": 90.0}}}, "ground_state": {"method": "r²SCAN", "program": "dft", "energy_above_hull_meV_per_atom": 30, "magnetic_order": "none"}, "notes_on_the_results": {"notes": ["The remaining notes are on the crystal's structure and ground state.", "The crystal lies 30 meV per atom above another structure of this formula, one from the Materials Project in space group I4/mmm."]}, "run_times": {"this_property": ["The learned potential PET-OMat, first guess at the structure, which DFT may not use (4 atoms): 8 s on 4 vCPUs (AMD EPYC).", "The learned potential PET-OMat, screening and relaxations of candidate slabs, 3 runs (at most 112 atoms): from 27 s (1 face) to 62 s (8 faces) on 16 vCPUs (AMD EPYC), summing to 2.1 min.", "r²SCAN relaxation in a fixed cell, 4 runs (cell with vacuum, 4 steps): from 46 s (16 atoms, 100 k-points) to 6.0 min (48 atoms, 35 k-points) on 16 vCPUs, summing to 14 min.", "r²SCAN single point, 3 runs (cell with vacuum): from 16 s (28 atoms, 100 k-points) to 1.7 min (48 atoms, 70 k-points) on 16 vCPUs (AMD EPYC), summing to 2.8 min.", "r²SCAN single point, 5 runs: from 18 s (4 atoms, 3,332 k-points) to 2.9 min (16 atoms, 196 k-points, cell with vacuum) on 4 vCPUs (Intel Xeon), summing to 7.6 min.", "Together these used 5.5 vCPU-hours.", "These runs were for 4 cuts of its faces together."]}}